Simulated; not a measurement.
{"property": "adsorption energy", "adsorbate": "Zr(NMe2)4", "adsorbate_name": "tetrakis(dimethylamido)zirconium", "adsorbate_formula": "C8H24N4Zr", "surface": "TiN(111), with a full layer of O in the places of the next N", "series": ["Adsorption of compounds of Zr on TiN(111), with a full layer of O in the places of the next N, changing the ligands", "Adsorption of the compounds M(NMe2)4 on TiN(111), with a full layer of O in the places of the next N, changing the central atom M", "Adsorption of Zr(NMe2)4 on TiN(111), changing how the surface is ended"], "definition": "The energy of the slab with one adsorbate, less those of the relaxed clean slab and the free adsorbate, so that a negative one means binding. It has no zero-point, thermal or spin–orbit term.", "method": "Plane-wave PAW DFT, with a dipole correction and Gaussian smearing of 0.2 eV, extrapolated to none. r²SCAN+rVV10 relaxed the slabs at a cutoff of 570 eV with a shifted 2×2 mesh, and their energies are single points with a shifted 3×3 mesh. rev-vdW-DF2 and vdW-DF2 each relaxed the lowest structure and its references again, with no search of its own (so a looser form may be lower in it) and with the slab scaled to its own lattice, at 510 eV (570 for vdW-DF2). The free adsorbate is in a box, at Γ with 0.01 eV of smearing, relaxed from a conformer that the learned potential OrbMol chose. The DFT code's cutoffs are the middle of a smooth edge, and its single points have its search for lower electronic states. The slab's runs have no spin.", "slab": "The slab was cut from the bulk crystal, with 7 atomic layers, of which 4 are Ti. The lowest 3 are held at the bulk's places. A held layer of O covers its back. Its pattern was then repeated in a wider cell. Its cell has 76 Ti, 57 N and 38 O, and one adsorbate on one side, which is 0.68 per nm².", "search": "The learned potential PET-MAD with D3 and another learned potential proposed poses from 240 starts and 48 further moves. DFT took a few steps in 13 trials, and went on to relax 3. The search was for the whole molecule, and didn't look for its reactions, whose products may lie much lower. Starts were put in contact, so a barrier may lie between the gas and a structure here.", "known_errors": "This sort of face wasn't checked against measurements. On others r²SCAN+rVV10 mostly bound small adsorbates too strongly, with mean errors of 23% for atoms, radicals and CO on bare metals, 31% for other molecules there and 41% on bare conducting compounds. Against the RPA on its own structures, on Cu, Ru, Mo and TiN, r²SCAN+rVV10 bound molecules more strongly by 0.42 eV on average (44%, in 38 cases), and atoms and radicals by 0.45 eV (12%, in 17). rev-vdW-DF2 did so by 21% and 13%. In 70 random cases, two searches that were at least as thorough as this one differed by over 0.05 eV in five (by up to 1.2 eV, or about 50%), and in a sixth only one of them found a minimum with the molecule whole. So a lower structure is missed in a few per cent or more. In 25 cases, 1.3 to 2 times the area moved the energy by 0.02 eV on average (1%), and 0.19 at most. On ten metallic faces two more held layers moved CO's and O's energies by 0.06 eV on average (2%), and by 0.13 at most.", "notes": ["The full, ordered layer is an idealised ending."], "doubts": ["Some of these results are doubtful; see the notes after them."], "adsorption_energy_eV": {"r²SCAN+rVV10": -2.47, "rev-vdW-DF2": -2.08, "vdW-DF2": -2.94}, "agreement": "The 3 functionals agree on the sign. They span 0.86 eV, or 35% of r²SCAN+rVV10's value.", "lower_product_from_another_start": {"about": "So in r²SCAN+rVV10 the whole adsorbate is at best metastable. The barrier to this wasn't calculated and may be high, and other products may lie lower.", "binding": "It is split into C6H18N3Zr (bonded to the surface's O) and C2H6N (bonded to the surface's Ti). Within the adsorbate 1 Zr–N bond opened. Within the slab 3 Ti–N bonds opened.", "energy_from_the_same_zero_eV": {"r²SCAN+rVV10": -2.82, "rev-vdW-DF2": -2.49, "vdW-DF2": -3.02}}, "in_r²SCAN+rVV10": {"geometry": {"about": "A bond here is a distance within 0.4 Å of the sum of two covalent radii, or 0.3 Å with H.", "binding": "2 of its N are each bonded to 1 Ti of the surface; its Zr is bonded to 1 O of the surface. Within the slab 6 Ti–N bonds opened.", "bonds_to_the_surface": {"adsorbate N (which had bonds to 2 C and 1 Zr) to surface Ti (which had 3 N and 3 O among its neighbours)": {"ang": [1.97, 2.03], "bond_index_ICOBI": [0.81, 0.68]}, "adsorbate Zr (which had bonds to 4 N) to surface O (which had bonds to 3 Ti)": {"ang": [2.17], "bond_index_ICOBI": [0.53]}}, "height_of_its_lowest_N_over_the_outermost_O_ang": 2.16, "its_most_changed_bonds_free_and_adsorbed_ang": {"Zr–N": [[2.058, 2.541], [2.059, 2.351], [2.058, 2.015], [2.058, 2.018]], "C–N": [[1.443, 1.475], [1.448, 1.477], [1.443, 1.471], [1.448, 1.475]], "C–H": [[1.1, 1.088], [1.1, 1.089], [1.101, 1.09], [1.101, 1.091]]}, "largest_move_in_the_slab_but_for_H_ang": {"Ti": 1.44}, "shortest_distance_to_its_periodic_images_ang": 4.64}, "parts_of_the_energy_eV": {"straining_the_slab": 3.19, "straining_the_adsorbate": 3.26, "between_its_periodic_images_without_the_slab": -0.01, "joining_the_two_in_those_shapes": -8.91}, "rVV10's_term_within_the_whole_eV": -0.91, "bader_charges_e": {"net_on_the_adsorbate's_atoms": 0.54, "at_its_closest_bonds_before_and_after": {"adsorbate N (which had bonds to 2 C and 1 Zr)": [-1.26, -1.24], "surface Ti (which had 3 N and 3 O among its neighbours)": [2.09, 2.16], "adsorbate Zr (which had bonds to 4 N)": [2.36, 2.4], "surface O (which had bonds to 3 Ti)": [-1.19, -1.36]}}, "dipole_of_the_free_adsorbate_debye": 0.03, "work_function_clean_and_covered_eV": [5.63, 3.24], "d_band_centre_of_the_clean_site_from_the_fermi_level_eV": {"Ti": 0.69}, "other_relaxed_structures": [{"binding": "1 of its N is bonded to 1 Ti of the surface. Within the slab 3 Ti–N bonds opened.", "closest_bonds": ["adsorbate N (which had bonds to 2 C and 1 Zr) to surface Ti (which had 3 N and 3 O among its neighbours), 2.03 Å"], "energy_from_the_same_zero_eV": -2.07}], "structure": {"about": "In Å, from the slab's nearest atom, with z along the outward normal.", "cell_ang": [[13.02, 0.0, 0.0], [-6.51, 11.276, 0.0], [0.0, 0.0, 33.0]], "adsorbate": ["Zr -1.09 -2.45 1.85", "C 0.17 -3.61 4.36", "N 0.41 -3.09 3.03", "C 1.80 -3.25 2.64", "H 0.59 -4.62 4.46", "H 0.62 -2.98 5.13", "H -0.90 -3.69 4.57", "H 2.08 -4.31 2.64", "H 2.47 -2.72 3.34", "H 1.98 -2.87 1.63", "C -3.32 -4.82 2.26", "N -1.96 -4.63 1.71", "C -1.10 -5.72 2.21", "H -3.68 -5.84 2.06", "H -3.31 -4.67 3.35", "H -4.02 -4.12 1.82", "H -1.11 -5.74 3.30", "H -0.07 -5.59 1.86", "H -1.46 -6.70 1.86", "C -2.60 -1.58 4.40", "N -2.64 -1.81 2.97", "C -3.95 -1.51 2.43", "H -1.59 -1.63 4.79", "H -3.22 -2.31 4.95", "H -3.00 -0.59 4.64", "H -4.01 -1.75 1.37", "H -4.73 -2.08 2.95", "H -4.19 -0.44 2.54", "C -1.09 0.83 2.54", "N -0.12 -0.11 1.96", "C 1.16 0.00 2.68", "H -1.24 0.61 3.60", "H -0.73 1.86 2.45", "H -2.05 0.76 2.03", "H 1.93 -0.60 2.19", "H 1.51 1.04 2.70", "H 1.05 -0.35 3.71"], "nearest_atoms_of_the_slab": ["Ti 0.00 0.00 0.00", "Ti -2.05 -4.76 -0.31", "O 2.06 -2.76 -0.50", "O -0.76 -1.76 -0.18", "O -3.40 -0.39 -0.49", "O -3.10 -3.27 -0.37", "O -0.24 -4.51 -0.38", "O -2.77 -6.43 -0.37", "O -5.81 -2.16 -0.50", "O 1.75 0.21 -0.37", "O -1.03 1.43 -0.38", "O 0.01 -7.51 -0.49", "O -5.47 -5.14 -0.49", "Ti -5.09 -0.59 -1.40", "Ti -2.40 -1.76 -1.58", "O 2.42 -5.73 -0.51", "Ti -4.78 -3.58 -1.52", "Ti 3.07 -4.14 -1.40", "Ti 0.68 -5.95 -1.52", "Ti -1.69 -7.71 -1.51", "O -3.76 2.58 -0.51", "Ti 0.38 -2.96 -1.58", "Ti -2.72 1.17 -1.53", "O -2.38 -9.30 -0.52", "Ti 2.73 -1.19 -1.53", "Ti -4.46 -6.54 -1.49", "O 4.80 -3.95 -0.50", "O 4.46 -0.99 -0.50", "N -1.00 -6.15 -2.68", "N 0.72 1.64 -2.71", "N 1.05 -1.40 -2.70"]}}, "as_the_other_functionals_relaxed_it": {"rev-vdW-DF2": {"lattice_longer_by_percent": 0.1, "bond_from_its_N_to_Ti_ang": 1.98}, "vdW-DF2": {"lattice_longer_by_percent": 2.5, "bond_from_its_N_to_Ti_ang": 2.01}}, "orbital_levels_from_the_vacuum_eV": {"about": "An empty level within 1.2 eV of the vacuum is left out.", "r²SCAN+rVV10": {"free_adsorbate": {"highest_filled": -4.71}}}, "notes_on_the_results": {"doubts": ["It counts as whole, but has 1 Zr–N bond stretched by over 18%, and so has gone part of the way to a reaction."]}, "runs_below": "They are those on the slab with its adsorbate, and any that ran out of memory. The references' had like inputs, and are left out with their warnings. The first steps were stopped after six on purpose, which the DFT code can call a failure.", "run_times": ["run in the DFT code that needed more memory, 12 runs: 66 to 491 s each on 8 vCPUs (AMD EPYC, Intel Xeon).", "relaxations with a learned potential, and not DFT (208 atoms): 78 s on one shared H100.", "search for poses with the learned potential PET-MAD-S 1.6.0 and D3 (208 atoms): 5,046 s on 16 vCPUs (AMD EPYC).", "r²SCAN+rVV10 first steps from several poses in the DFT code, 4 runs (208 atoms): 1,328 to 4,553 s each on 16 vCPUs (AMD EPYC, Intel Xeon).", "r²SCAN+rVV10 relaxation, 3 runs (208 atoms): 387 to 3,612 s each on 16 vCPUs (AMD EPYC, Intel Xeon).", "r²SCAN+rVV10 single point, 3 runs (208 atoms): 396 to 973 s each on 32 vCPUs (AMD EPYC, Intel Xeon).", "rev-vdW-DF2 relaxation, 2 runs (208 atoms): 410 to 1,685 s each on 16 vCPUs (Intel Xeon).", "rev-vdW-DF2 single point, 2 runs (208 atoms): 205 to 215 s each on 32 vCPUs (Intel Xeon).", "vdW-DF2 relaxation, 2 runs (208 atoms): 1,055 to 1,373 s each on 16 vCPUs (Intel Xeon).", "vdW-DF2 single point, 2 runs (208 atoms): 138 to 152 s each on 32 vCPUs (AMD EPYC).", "run in the DFT code that needed more memory: 967 s on 16 vCPUs (AMD EPYC)."]}